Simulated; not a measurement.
{"formula": "IrGe2", "space_group": "Pnnm", "property": "optical response and colour of a metal", "method": {"name": "r²SCAN", "program": "dft", "known_error": "In our tests on 21 metals, its reflectance near 633 nm missed the measured one by 4 percentage points in the median, but by 19 to 28 in copper, TiN and AuAl₂, and in an earlier test by 38 in VN."}, "notes": ["The spectrum is that of independent particles, without local fields or spin–orbit coupling. The free electrons' damping isn't calculated, but taken as 0.1 eV. The transitions between bands are smeared by 0.1 eV, and their lifetimes, which would smooth peaks and dips, are left out.", "A reflectance is a flat surface's at normal incidence, and the colour is that of its mirror reflection in daylight. They and ε are means over polarisations. The film is free-standing and has that mean ε, and the sunlight is AM1.5G. The sphere is far smaller than the wavelength, and a value for a range is a mean over photon energy. The dip is the lowest clear local minimum from 390 to 750 nm, and its place is only rough.", "The lowest plasmon is taken as the first energy at which ε₁ rises through zero with an ε₂ under 2, or under 5 if that zero is sharp. The strongest peak of energy loss can lie far higher. Over 8 eV ε₁ often grazes zero, so the plasmon can be many eV wide, and another zero could have counted. Its energy hasn't been tested against measurement."], "values": {"unscreened_plasma_energy_of_free_electrons_eV": 5.05, "least_unscreened_plasma_energy_over_polarisations_eV": 3.81, "polarisation_of_plasmon_and_onset": "along b", "lowest_plasmon_eV": 18.88, "interband_onset_eV": null, "reflectance_percent": {"450 nm": 40, "550 nm": 40, "633 nm": 39, "650 nm": 39}, "permittivity_at_633_nm": {"ε1": 7.0, "ε2": 9.5}, "dip_in_reflectance": {"wavelength_nm": 650, "reflectance_percent": 39}, "interband_ε2": {"0.5 eV": 38, "0.75 eV": 20, "1 eV": 14, "1.25 eV": 9.4, "1.5 eV": 9.5, "2 eV": 9.3, "3 eV": 13, "5 eV": 15}, "colour_CIELAB": {"L*": 70, "a*": -1, "b*": -1, "C*": 1}, "sunlight_absorbed_by_an_opaque_piece_percent": 51, "daylight_through_a_10_nm_film_percent": 37, "width_of_hyperbolic_range_eV": 0.0, "absorption_of_a_small_sphere_in_water_um2_per_um3": {"400 to 700 nm": 10, "700 to 1350 nm": 7.9}, "mean_interband_ε2_from_800_to_2500_nm": 16}, "structure": {"cell": {"a": 5.866, "b": 6.041, "c": 2.902}, "sites": [["Ir", "2a", 0, 0, 0], ["Ge", "4g", 0.1779, 0.3785, 0]], "relaxed_in": "r²SCAN", "starting_structure": "a calculated one from the Alexandria database"}, "ground_state": {"method": "r²SCAN", "program": "dft", "energy_above_hull_meV_per_atom": 37, "magnetic_order": "none"}, "notes_on_the_results": {"notes": ["The free electrons' plasma energy is 5.05 eV (3.8 along a, 6.8 along b and 4.0 along c). The plasmon is given for light polarised along b, where the crystal conducts best. That polarisation's ε₁ first rises through zero at 2.08 eV, but with an ε₂ of 13 that is too damped to count as a plasmon. The lowest zero that is sharp, or has little loss, is the plasmon at 18.88 eV.", "Up to 8 eV, the mean ε₂ of the transitions between bands has a local peak of 20 at 4.0 eV. For light polarised along b, the ε₂ of the transitions between bands is already over 1 at 0.3 eV, the lowest energy that is looked at, so no onset is given. A clear window, in which it stays under 1 just above the plasmon, is looked for only where the plasmon lies under 5 eV.", "At 633 nm, by axis, ε is 13 + 10i along a, −1.3 + 13i along b and 9.8 + 5.6i along c. Depending on the polarisation, it reflects 39% along a, 48% along b and 31% along c, a contrast of 17 points.", "The absorption of a small sphere of it in water has no strong, clear peak between 0.5 and 5 eV, but rises to 39 μm² per μm³ by 5 eV. The sphere's plasmon needs ε₁ near −3.5 and a small ε₂.", "From 3.84 eV to 5.03 eV, ε₁ is negative for one polarisation and positive for another, and that is the widest of several such stretches. But to count as hyperbolic it has to be larger in size than ε₂ in both, and no such range is 0.05 eV wide. Within that stretch it comes nearest at 4.58 eV, where ε is −4.1 + 22i along a, −4.0 + 11i along b and 7.8 + 22i along c."]}, "run_times": {"this_property": ["r²SCAN single point with independent-particle optics (6 atoms, 550 k-points, 41 empty bands, k·p interpolation between the k-points): 18 min on 4 vCPUs (AMD EPYC)."]}}